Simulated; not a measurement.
{"formula": "Li2GeBr4", "space_group": "Fdd2", "property": "Bader charges", "method": {"name": "r²SCAN+rVV10, with Bader's analysis of the density", "program": "our DFT code", "known_error": "In our tests on over 100 crystals, our DFT code's and VASP's mean charges of an element differed by 0.01 e in the median, and by about 0.3 e at most, in perchlorates, where our DFT code's match a calculation with all the electrons."}, "notes": ["A Bader charge is not an oxidation state: in a salt it's usually smaller, and in an alloy it also counts how the atoms share the space.", "Our own script averages the atoms' charges, and gives any maximum of the density on a bond between two like atoms of a non-metal or metalloid to those atoms.", "The remaining notes are on the crystal's structure and ground state.", "The gap of a halide in r²SCAN+rVV10 is typically 25 to 35% too narrow, by our tests."], "values": {"mean_charges_e": {"Li": 0.91, "Ge": 1.0, "Br": -0.71}, "mean_basin_volumes_Å3": {"Li": 4.0, "Ge": 17.4, "Br": 37.2}}, "structure": {"cell": {"a": 13.018, "b": 14.02, "c": 7.661}, "sites": [["Li", "16b", 0.0245, 0.2308, 0], ["Ge", "8a", 0, 0, 0.2359], ["Br", "16b", 0.1141, 0.3321, 0.7535], ["Br", "16b", 0.1179, 0.3259, 0.2583]], "relaxed_in": "r²SCAN+rVV10", "starting_structure": "a calculated one from the Alexandria database"}, "ground_state": {"method": "r²SCAN+rVV10", "program": "our DFT code", "energy_above_hull_meV_per_atom": 26, "magnetic_order": "none"}, "run_times": {"this_property": ["Our DFT code, r²SCAN+rVV10 single point with Bader charges (14 atoms, 5×5×5 k-mesh): 70 s on 4 vCPUs (Intel Xeon)."]}}